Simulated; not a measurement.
{"formula": "FeTi3S6", "space_group": "P-31c", "property": "electric field gradients and quadrupole couplings", "method": {"name": "r²SCAN", "program": "dft", "known_error": "In our tests on 74 crystals, none a known magnet or with a U, 83 quadrupole couplings lay typically 10% from the measured ones, but small ones can be far off, and in four salts with nearly degenerate d orbitals Fe's Mössbauer splittings were mostly 1.6 to 3 times too large."}, "notes": ["The gradients are for atoms at rest. Vzz is the tensor's principal value of largest size. A coupling is the size of eQVzz/h, for the isotope's tabulated quadrupole moment Q (Stone, IAEA, INDC(NDS)-0833, 2021). A site's number counts its element's sites in the structure's order.", "The remaining notes are on the crystal's structure and ground state.", "A real form can lie above another if it is made at high pressure or temperature. DFT can also misrank two forms, as r²SCAN puts rutile above anatase, and hcp Co above bcc.", "r²SCAN can give a metal moments that are too large, or that the real one lacks, and can choose the wrong order."], "caution": "Some of these results are doubtful; see the notes after them.", "structure": {"cell": {"a": 6.029, "c": 11.458}, "sites": [["Fe", "2b", 0, 0, 0], ["Ti", "2c", "1/3", "2/3", 0.25], ["Ti", "4f", "1/3", "2/3", 0.4986], ["S", "12i", 0.0051, 0.3383, 0.1235]], "relaxed_in": "r²SCAN", "starting_structure": "a calculated one from the Materials Project"}, "values": {"sites": {"Fe": {"Vzz_1e21_V_per_m2": 10.2, "asymmetry": 0.57}, "Ti1": {"Vzz_1e21_V_per_m2": -5.42, "asymmetry": 0.12, "Vzz_axis": "along c", "isotope": "49Ti", "quadrupole_coupling_size_MHz": 32.4, "highest_NQR_line_MHz": 6.93}, "Ti2": {"Vzz_1e21_V_per_m2": -4.14, "asymmetry": 0.23, "Vzz_axis": "along c", "isotope": "49Ti", "quadrupole_coupling_size_MHz": 24.7, "highest_NQR_line_MHz": 5.27}, "S": {"Vzz_1e21_V_per_m2": 2.3, "asymmetry": 0.49, "isotope": "33S", "quadrupole_coupling_size_MHz": 3.86, "highest_NQR_line_MHz": 2.01}}}, "ground_state": {"method": "r²SCAN", "program": "dft", "energy_above_hull_meV_per_atom": 52, "magnetic_order": "antiferromagnetic"}, "notes_on_the_results": {"notes": ["At Fe and S, a coarser mesh of k-points may change the gradient by up to a quarter, or by 0.04 × 10²¹ V/m² where it is small.", "The gradients are those of the magnetic state, whose order, uneven filling of the orbitals or slight distortion can give a site a gradient or an asymmetry that the structure's symmetry forbids. Where it makes a site's atoms differ, the largest is given. Vzz runs from +2.00 to +2.30 at S. An NQR line leaves out the hyperfine field of that order, which would split it.", "The remaining notes are on the crystal's structure and ground state.", "The crystal lies 52 meV per atom above another structure of this formula, one from the Materials Project in space group R-3.", "A distortion to a lower symmetry strains the crystal by up to 0.7% and shifts atoms by up to 0.07 Å, which is averaged out in the structure that is given.", "The ground state's bands, in r²SCAN, touch or overlap only slightly, and that functional can close a real gap."]}, "run_times": {"this_property": ["r²SCAN single point with electric field gradients, 2 runs (40 atoms, spin-polarised): 2.8 min (72 k-points) and 7.4 min (144 k-points) on 16 vCPUs (AMD EPYC)."]}}